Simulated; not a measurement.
{"formula": "Bi2ZrO5", "space_group": "Pnma", "property": "dielectric response", "method": {"name": "r²SCAN perturbation theory, at 0 K", "program": "dft", "known_error": "In our tests of r²SCAN on salts of Pb or Bi, without spin–orbit coupling, no electronic permittivity under 10 was compared with a measurement."}, "notes": ["The indices and the reflectance, at normal incidence, hold well below the gap and above the vibrations, and the polarisability is by Clausius and Mossotti's relation. A single permittivity is a mean over directions, and the single index and the reflectance follow from the mean electronic permittivity. The principal indices are listed lowest first, and the birefringence is their spread.", "Tensors have x along a and y in the plane of a and b, and a Born tensor is that of the atom at its site's listed position, with a row for each direction of the field. An element's sites are numbered in the structure's order.", "The listed frequencies are harmonic, at Γ and transverse, with each degenerate set given once, and a negative one is imaginary. Stability away from Γ wasn't calculated.", "The remaining notes are on the crystal's structure and ground state.", "The gap in r²SCAN is typically 20 to 30% too narrow, by our tests.", "With spin–orbit coupling a gap in r²SCAN is usually too narrow, so it needn't be nearer the real one than the gap without."], "caution": "Some of these results are doubtful; see the notes after them.", "values": {"static_permittivity": null, "electronic_permittivity": 6.7, "ionic_permittivity": null, "refractive_index": 2.59, "principal_refractive_indices": [2.475, 2.632, 2.655], "birefringence": 0.181, "reflectance_below_the_gap": 0.196, "electronic_polarisability_Å3_per_formula_unit": 16.7, "static_permittivity_tensor": null, "electronic_permittivity_tensor": [[6.93, 0, 0], [0, 7.05, 0], [0, 0, 6.12]], "born_charges_e": [{"site": "Bi", "mean": 4.98, "tensor": [[4.94, 0.12, -0.45], [0.32, 5.62, -0.67], [-0.25, -0.41, 4.37]]}, {"site": "Zr", "mean": 5.56, "tensor": [[6.23, 0, -0.16], [0, 5.42, 0], [0.05, 0, 5.04]]}, {"site": "O1", "mean": -3.28, "tensor": [[-3.62, 0, 0.46], [0, -3.81, 0], [0.27, 0, -2.39]]}, {"site": "O2", "mean": -3.05, "tensor": [[-3.24, 0, 0.18], [0, -3.46, 0], [0.18, 0, -2.45]]}, {"site": "O3", "mean": -3.26, "tensor": [[-3.72, 0, -0.17], [0, -3.68, 0], [0.36, 0, -2.38]]}, {"site": "O4", "mean": -2.97, "tensor": [[-2.77, -0.06, 0.78], [0, -2.85, -0.55], [0.56, -0.3, -3.28]]}], "infrared_active_frequencies_cm-1": [24, 70, 70, 89, 128, 128, 131, 147, 159, 189, 201, 202, 229, 230, 236, 281, 285, 292, 316, 322, 329, 340, 360, 378, 379, 394, 400, 415, 426, 431, 468, 532, 552, 597, 610], "permittivity_that_each_adds": null, "other_optical_frequencies_cm-1": [-8, -7, 26, 53, 55, 64, 65, 69, 84, 104, 105, 109, 112, 124, 128, 129, 142, 159, 168, 176, 189, 194, 213, 239, 241, 242, 248, 259, 268, 272, 287, 297, 310, 314, 315, 320, 339, 342, 343, 344, 358, 395, 396, 407, 428, 435, 438, 450, 462, 469, 471, 487, 495, 532, 548, 561, 605, 611], "highest_polar_longitudinal_frequency_cm-1": 636}, "structure": {"cell": {"a": 9.943, "b": 6.845, "c": 6.28}, "sites": [["Bi", "8d", 0.1731, 0.0003, 0.0208], ["Zr", "4c", 0.4978, 0.25, 0.9387], ["O", "4c", 0.2069, 0.25, 0.6632], ["O", "4c", 0.314, 0.25, 0.1345], ["O", "4c", 0.4917, 0.25, 0.587], ["O", "8d", 0.0843, 0.0308, 0.3464]], "relaxed_in": "r²SCAN", "starting_structure": "a calculated one from the Alexandria database"}, "ground_state": {"method": "r²SCAN", "program": "dft", "energy_above_hull_meV_per_atom": 53, "magnetic_order": "none"}, "notes_on_the_results": {"notes": ["The static permittivity is too unsure to count as a result. A polar vibration, at 24 cm⁻¹, is too near zero to tell whether the crystal would distort, since for such a vibration a real frequency under 28 cm⁻¹ can't be told from an imaginary one. As calculated, the static permittivity would be 86.8 along a, 1008 along b and 31.0 along c, with a mean of 375.", "The lowest optical vibration's kinetic energy is 99% Bi, and the highest one's 98% O.", "The structure's symmetry forbids piezoelectricity.", "The remaining notes are on the crystal's structure and ground state.", "The ground state's band edges weren't searched for again with spin–orbit coupling, so its gap with that may be too wide."]}, "run_times": {"this_property": ["r²SCAN DFPT Γ-point phonons, permittivity and Born charges with their ground state (32 atoms, 36 k-points, further k-points of its own for the field's response): 3.0 min on 16 vCPUs (AMD EPYC).", "r²SCAN DFPT Γ-point phonons with their ground state (32 atoms, 150 k-points): 5.3 min on 16 vCPUs (AMD EPYC).", "Together these used 2.2 vCPU-hours."]}}